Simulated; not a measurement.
{"formula": "ZnTe", "space_group": "P6_3mc", "property": "surface energy and band edges", "of": {"face": "(2 1 -3 0)", "termination": "ZnTe, with ZnTe at 0.47 Å beneath it as cut"}, "method": {"name": "r²SCAN+rVV10 on a slab, with HSE06 for the band edges that are marked so", "program": "dft", "known_error": "In our tests on ten faces, ionisation energies were on average 0.4 eV off in HSE06 and 0.8 in r²SCAN, and up to 1.1 and 1.7 too low (MgO), and seven faces' affinities 0.3 and 0.4 eV off on average, and up to 0.9 and 1.2; the surface energy is untested."}, "notes": ["The cut breaks 7.5 Zn–Te (2.63 Å) bonds per nm², for the two new faces together.", "The slab is bare and stoichiometric. A learned potential (PET-OMat) chose its cut and starting positions, from which r²SCAN+rVV10 relaxed it, with its middle held. A reconstruction may have been missed.", "The remaining notes are on the crystal's structure and ground state.", "A real form can lie above another if it is made at high pressure or temperature. DFT can also misrank two forms, as r²SCAN puts rutile above anatase, and hcp Co above bcc.", "The gap in r²SCAN+rVV10 is typically 20 to 30% too narrow, by our tests.", "With spin–orbit coupling a gap in r²SCAN+rVV10 is usually too narrow, so it needn't be nearer the real one than the gap without."], "values": {"surface_energy_J_per_m2": 0.4, "ionisation_energy_eV": 5.3, "electron_affinity_eV": 3.42, "ionisation_energy_hse06_eV": 5.56, "electron_affinity_hse06_eV": 3.21, "gap_at_face_eV": 1.88, "tensile_surface_stress_averaged_over_directions_N_per_m": 0.2, "outer_atoms_move_out_from_slab_middle_A": {"Zn": -0.62, "Te": 0.16}}, "measured": ["Measured on ZnTe (F-43m): electron affinity 3.5 eV (300 K).", "Measured on ZnTe (cubic, F-43m): electron affinity 3.53 eV (298 K).", "Measured on ZnTe (cubic, F-43m): electron affinity 3.5 eV.", "Measured on ZnTe (F-43m): ionisation energy 5.79 eV.", "Measured on ZnTe (phase not stated): ionisation energy 5.76 eV (photothreshold).", "Measured on ZnTe (F-43m): surface energy 0.56 J/m² ((110) face, fracture energy, fracture experiments)."], "structure": {"cell": {"a": 4.288, "c": 7.065}, "sites": [["Zn", "2b", "1/3", "2/3", 0], ["Te", "2b", "1/3", "2/3", 0.3732]], "relaxed_in": "r²SCAN+rVV10", "starting_structure": "a measured one from the Crystallography Open Database", "slab": {"atoms": 48, "thickness_A": 16.8, "surface_cell": {"a": 7.07, "b": 11.34, "gamma": 90.0}}}, "ground_state": {"method": "r²SCAN+rVV10", "program": "dft", "energy_above_hull_meV_per_atom": 6, "magnetic_order": "none"}, "notes_on_the_results": {"notes": ["The values leave out spin–orbit coupling, which takes the crystal's gap from 1.88 to 1.60 eV, and can move both band edges.", "The remaining notes are on the crystal's structure and ground state.", "The crystal lies 6 meV per atom above another structure of this formula, a measured one (COD 1540181) in space group F-43m."]}, "run_times": {"this_property": ["The learned potential PET-OMat, first guess at the structure, which DFT may not use (4 atoms): 10 s on 4 vCPUs (AMD EPYC).", "The learned potential PET-OMat, screening and relaxations of candidate slabs, 3 runs (at most 128 atoms): from 19 s (1 face) to 98 s (12 faces) on 16 vCPUs, summing to 2.9 min.", "r²SCAN+rVV10 relaxation in a fixed cell, 6 runs (cell with vacuum): from 15 s (16 atoms, 12 k-points, 5 steps) to 39 s (48 atoms, 6 k-points, 4 steps) on 16 vCPUs (AMD EPYC), summing to 2.6 min.", "r²SCAN+rVV10 single point, 9 runs: from 7 s (4 atoms, 108 k-points) to 52 s (28 atoms, 9 k-points, cell with vacuum) on 4 vCPUs (AMD EPYC), summing to 3.7 min.", "r²SCAN+rVV10 single point, 3 runs (cell with vacuum): from 17 s (32 atoms, 6 k-points) to 33 s (48 atoms, 6 k-points) on 16 vCPUs (AMD EPYC), summing to 72 s.", "r²SCAN+rVV10 single point with band energies, 3 runs (cell with vacuum): from 42 s (24 atoms, 15 k-points, bands at 26 k-points) to 88 s (48 atoms, 6 k-points, bands at 14 k-points) on 16 vCPUs (AMD EPYC), summing to 3.0 min.", "r²SCAN+rVV10 single point with band energies, 2 runs (4 atoms, bands at 1 k-point): 6 s (75 k-points) and 7 s (108 k-points) on 4 vCPUs (AMD EPYC).", "HSE06 single point with band energies (4 atoms, 108 k-points, bands at 2 k-points): 11 s on 16 vCPUs (AMD EPYC).", "HSE06 single point, 3 runs (cell with vacuum): from 1.7 min (16 atoms, 6 k-points) to 60 min (32 atoms, 4 k-points) on 16 vCPUs (AMD EPYC), summing to 72 min.", "Together these used 22 vCPU-hours.", "These runs were for 3 cuts of its faces together."]}}